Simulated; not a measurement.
{"formula": "Cu2BeSnSe4", "space_group": "I-4", "property": "point defect", "of": {"defect": "Sb on Sn's site"}, "method": {"name": "HSE06 supercell at one k-point, with the atoms held where r²SCAN left them after a search in PBEsol, and corrected for its size", "program": "VASP 6.6.1, with our DFT code for the band gap and the permittivities, and pydefect 0.10.1 for the correction"}, "notes": ["Only the nearest neighbours are listed, so longer bonds may be left out.", "The remaining notes are on the crystal's structure and ground state.", "r²SCAN puts Cu's and Ag's filled d levels too high, so such a compound's gap is typically 0.6 to 1.1 eV too narrow, and can close."], "caution": "Some of these results are doubtful; see the notes after them.", "structure": {"cell": {"a": 5.593, "c": 11.016}, "sites": [["Cu", "2a", 0, 0, 0], ["Cu", "2c", 0, 0.5, 0.25], ["Be", "2b", 0, 0, 0.5], ["Sn", "2d", 0, 0.5, 0.75], ["Se", "8g", 0.224, 0.2507, 0.3871]], "relaxed_in": "r²SCAN", "starting_structure": "a calculated one, made by putting other elements into a structure from the Materials Project or the Crystallography Open Database and relaxing it with the learned potential PET-OMat"}, "values": {"host_band_gap_eV": 1.2, "stable_charges": [1, 0, -1], "transition_levels": [{"charges": "+1/0", "above_valence_band_eV": 0.59, "below_conduction_band_eV": 0.61}, {"charges": "0/-1", "above_valence_band_eV": 1.14, "below_conduction_band_eV": 0.06}]}, "ground_state": {"method": "r²SCAN", "program": "our DFT code", "energy_above_hull_meV_per_atom": 18, "magnetic_order": "none"}, "notes_on_the_results": {"notes": ["Charges from +1 to −1 were calculated, in a supercell of 48 atoms whose images lie 10.4 Å apart. There, at one mean-value k-point, away from Γ, VASP relaxed ten defect structures with PBEsol, and then, with r²SCAN, the best at each charge that the defect held. A relaxation stops, often at its first step in the second functional, once it is predicted to gain under 4 meV more in the first or 8 meV in the second, and that gain is counted. One that runs out of steps may have up to 50 meV left. The size correction (after Kumagai and Oba) uses a static permittivity of 11.9 to 12.5 by axis, from our DFT code's perturbation theory with r²SCAN. That functional gives this crystal a direct gap of only 0.48 eV, so the permittivity is a rough one, from a coarse k-mesh that avoids the points of high symmetry.", "VASP then ran HSE06 on three of the defect's structures and on the perfect cell, with the atoms held. Those are the states that were stable in r²SCAN or might become so, and the hybrid hasn't tested any other charge. The valence-band top is the perfect cell's highest level, moved by r²SCAN's step from its k-point to the true top, and the gap of 1.2 eV is HSE06's by our DFT code. These values leave out spin–orbit coupling, which narrows the ground state's gap by 0.03 eV.", "As the Fermi level rises through the gap, the defect's charge goes from +1 to 0, then −1. (+1/0) lies 0.59 eV above the valence-band top and 0.61 eV below the conduction-band bottom. (0/−1) lies 1.14 eV above the valence-band top and 0.06 eV below the conduction-band bottom.", "Counting from the valence-band top, the study from r²SCAN's energies, in the same gap, has (+1/0) at 0.64 eV; (0/−1) at 1.11 eV.", "At a charge of +1, it has 4 Se at 2.60 Å, where Sn had 4 Se at 2.57 Å. At a charge of 0, with one unpaired electron and 73% of the atoms' spin on four Se and one Sb, it has 4 Se at 2.66 Å, where Sn had 4 Se at 2.57 Å. At a charge of −1, it has 4 Se at 2.76 Å, where Sn had 4 Se at 2.57 Å.", "Not every starting structure settled in the search for a distortion that traps an electron at a charge of +1, so a lower state at a charge of 0 may have been missed.", "The level (0/−1) lies so near the conduction-band bottom that the charge −1 may not be stable."], "on_the_method": {"known_error": "Twenty donors' levels were 0.13 eV from measured ones on average, but the eight deeper than 0.1 eV were 0.3 off and the worst 1.2."}}, "run_times": {"this_property": ["Our DFT code, r²SCAN single point (8 atoms, 4×4×4 k-mesh): 7 s on 4 vCPUs (AMD EPYC).", "Our DFT code, HSE06 single point with band energies (8 atoms, 5×5×5 k-mesh, bands at 1 k-point): 70 s on 16 vCPUs (AMD EPYC).", "Our DFT code, r²SCAN single point with band energies (8 atoms, 128 k-points, bands at 4 k-points): 10 s on 4 vCPUs (AMD EPYC).", "Our DFT code, r²SCAN DFPT permittivity and Born charges with their ground state (8 atoms, 4×4×4 k-mesh): 12 min on 4 vCPUs (AMD EPYC).", "Our DFT code, r²SCAN DFPT Γ-point phonons with their ground state (8 atoms, 4×4×4 k-mesh): 11 min on 16 vCPUs (AMD EPYC).", "pydefect, finite-size charge corrections, 12 runs: 2 to 3 s each on 4 vCPUs (AMD EPYC), summing to 26 s.", "Its runs, timed or not, include those on the perfect crystal, and the semilocal search for the defect's structures."]}}